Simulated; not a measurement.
{"formula": "CsHgInBr4", "space_group": "C2/m", "property": "Bader charges", "method": {"name": "r²SCAN+rVV10, with Bader's analysis of the density", "program": "our DFT code", "known_error": "In our tests on over 100 crystals, our DFT code's and VASP's mean charges of an element differed by 0.01 e in the median, and by about 0.3 e at most, in perchlorates, where our DFT code's match a calculation with all the electrons."}, "notes": ["A Bader charge is not an oxidation state: in a salt it's usually smaller, and in an alloy it also counts how the atoms share the space.", "Our own script averages the atoms' charges, and gives any maximum of the density on a bond between two like atoms of a non-metal or metalloid to those atoms.", "The values leave out spin–orbit coupling.", "The remaining notes are on the crystal's structure and ground state.", "The gap of a halide in r²SCAN+rVV10 is typically 25 to 35% too narrow, by our tests."], "caution": "The crystal's structure or ground state is in some doubt; see the notes after the results.", "values": {"mean_charges_e": {"Cs": 0.86, "Hg": 0.01, "In": 1.43, "Br": -0.57}, "mean_basin_volumes_Å3": {"Cs": 40.0, "Hg": 44.3, "In": 19.1, "Br": 40.5}}, "structure": {"cell": {"a": 15.999, "b": 7.67, "c": 8.998, "beta": 104.41}, "sites": [["Cs", "4i", 0.2008, 0, 0.2116], ["Hg", "4i", 0.5254, 0, 0.8238], ["In", "4i", 0.1411, 0, 0.6682], ["Br", "4i", 0.0389, 0, 0.8397], ["Br", "4i", 0.2895, 0, 0.8575], ["Br", "8j", 0.1255, 0.2661, 0.5016]], "relaxed_in": "r²SCAN+rVV10", "starting_structure": "a calculated one from the Alexandria database"}, "ground_state": {"method": "r²SCAN+rVV10", "program": "our DFT code", "energy_above_hull_meV_per_atom": 91, "magnetic_order": "none"}, "notes_on_the_results": {"notes": ["The remaining notes are on the crystal's structure and ground state.", "The crystal's relaxation moved far from the starting structure."]}, "run_times": {"this_property": ["Our DFT code, r²SCAN+rVV10 single point with Bader charges (14 atoms, 90 k-points): 14 s on 16 vCPUs (Intel Xeon)."]}}